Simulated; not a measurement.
{"material": "amorphous Mo₇₀B₃₀", "nominal_atomic_percent": {"B": 30.0, "Mo": 70.0}, "how_its_cells_were_made": "The learned potential PET-MAD-S 1.6 cooled 6 melts of about 100 atoms (starting temperature 3900 to 4200 K) at 110 K/ps, with its pressure corrected to DFT's, to 45% of their starting temperature, and then to 300 K in a few ps. VASP, in r²SCAN at one k-point, without spin, then relaxed each glass's atoms and volume at 0 K. So fast a quench leaves more disorder than a real glass has, and the composition may really crystallise or unmix.", "cell": "Number 4 of 6. One cell's values scatter about the glass's.", "atoms_in_the_cell": {"B": 30, "Mo": 70}, "structure": {"method": "A learned potential's quench, relaxed in r²SCAN by VASP.", "cubic_cell_side_angstrom": 10.909, "positions_angstrom": {"B": [[7.41, 10.2, 5.9], [3.08, 6.77, 2.12], [4.51, 5.08, 8.59], [9.24, 10.19, 5.62], [5.72, 7.04, 4.07], [1.7, 3.31, 4.55], [8.06, 4.13, 10.0], [5.37, 9.98, 0.33], [4.78, 2.15, 5.53], [4.77, 1.31, 8.99], [1.07, 7.68, 4.97], [7.29, 1.32, 2.52], [10.15, 2.68, 7.27], [10.44, 1.82, 2.4], [3.84, 8.59, 7.11], [1.22, 3.26, 10.32], [10.81, 10.84, 2.16], [3.21, 4.98, 7.34], [10.74, 6.12, 7.11], [4.91, 3.54, 1.46], [8.39, 8.65, 6.2], [10.66, 9.96, 8.73], [5.65, 5.25, 4.83], [9.72, 4.7, 4.13], [2.55, 5.35, 3.29], [5.68, 9.96, 3.29], [5.09, 0.75, 10.64], [10.81, 7.67, 0.55], [2.8, 0.78, 2.11], [9.45, 10.88, 9.73]], "Mo": [[2.19, 9.58, 5.65], [10.78, 8.63, 6.8], [3.66, 10.67, 3.91], [3.77, 2.55, 10.72], [7.56, 5.5, 3.78], [5.04, 0.84, 1.92], [6.33, 1.02, 7.34], [4.8, 5.48, 2.75], [3.27, 2.75, 3.01], [6.46, 8.02, 10.23], [0.44, 5.46, 0.25], [1.16, 0.98, 3.74], [9.18, 0.75, 0.8], [7.05, 7.24, 1.69], [9.56, 5.81, 2.15], [6.32, 8.69, 7.68], [6.47, 3.62, 6.21], [9.65, 8.83, 2.06], [2.4, 1.2, 8.88], [0.58, 3.89, 2.66], [4.04, 2.93, 7.6], [4.14, 0.03, 6.76], [3.12, 10.43, 0.32], [0.85, 5.4, 4.95], [2.31, 7.54, 0.18], [5.99, 3.32, 9.26], [7.06, 0.02, 9.83], [8.43, 2.24, 8.84], [0.25, 0.52, 6.68], [7.0, 4.73, 1.05], [2.05, 9.51, 8.47], [1.22, 3.82, 7.0], [2.48, 1.73, 5.81], [9.07, 0.45, 3.66], [9.72, 3.36, 0.47], [9.69, 6.96, 5.0], [6.35, 0.77, 4.51], [8.95, 8.84, 10.37], [7.21, 10.08, 1.65], [10.84, 1.53, 9.14], [10.81, 9.46, 4.2], [2.28, 4.97, 9.31], [3.25, 7.27, 4.37], [8.86, 7.23, 7.95], [4.72, 8.48, 2.04], [7.59, 8.76, 4.01], [3.62, 4.37, 5.19], [2.07, 6.93, 6.98], [5.26, 8.94, 5.22], [0.89, 7.02, 2.71], [4.02, 7.33, 9.04], [0.4, 7.36, 9.19], [4.79, 6.4, 6.64], [5.93, 3.17, 3.56], [4.72, 5.53, 10.86], [10.51, 2.69, 4.95], [10.13, 4.55, 8.83], [6.88, 2.25, 0.58], [8.51, 1.56, 6.1], [1.18, 1.54, 0.89], [6.78, 5.68, 8.72], [4.6, 9.97, 9.11], [7.15, 6.68, 5.99], [9.11, 4.54, 6.35], [0.45, 9.93, 10.85], [8.66, 10.28, 7.78], [1.84, 9.52, 2.36], [8.85, 6.24, 10.55], [8.62, 3.11, 2.88], [2.66, 4.59, 1.16]]}}, "density": {"method": "The volume that VASP's r²SCAN gave after the learned potential's quench.", "known_error": "Against 31 measured amorphous metals it was 3% high on average, and its root-mean-square error in a change was 9%.", "g_per_cm3": 9.0}, "resistivity": {"method": "Calculated by the Kubo–Greenwood formula, in r²SCAN without spin, by our plane-wave PAW DFT code, at 500 eV on a shifted 3×3×3 mesh. The formula's delta function is broadened to a half-width of 0.1 eV at 1/e of its height. The conductivity is averaged over the axes. The structure is VASP's relaxed one, with no thermal motion, so the temperature enters only by the Fermi function. Spin–orbit coupling, localisation beyond the cell, and a real sample's impurities, voids and surfaces are left out.", "known_error": "It narrowly missed our bar on 93 measured amorphous metals with under 40% of Mn, Fe and Co. It was about 10% low on average, and the root-mean-square error of the logarithm was 26% (32% among films), against 53% for one constant. By a split made afterwards, the 71 that are based on transition metals give 21% against 28%, with 83% of clearly different pairs in the right order, where our bar is 85%. All ten that measure over 300 µΩ cm came out at 0.4 to 0.7 of that. Only one of the 93 held nitrogen, and none was a boride or phosphide of an early transition metal.", "at_300_k_microohm_cm": 140.0, "at_other_broadenings_microohm_cm": {"0.05 eV": 158.0, "0.2 eV": 137.0, "0.4 eV": 135.0}, "notes_on_the_results": {"cautions": ["Among the checked alloys that were calculated at 100 to 200 µΩ cm, one constant did as well as this method (22%), so a small difference from another such alloy may not be real."]}}, "density_of_states": {"method": "Our sums over the same levels, in r²SCAN without spin, by our plane-wave PAW DFT code, each broadened by exp(−x²/s²) with s = 0.15 eV, and counting both spins.", "known_error": "It wasn't checked against measurements. A measured Sommerfeld coefficient is larger than the bare one, by the electrons' coupling to vibrations and spins.", "at_the_fermi_level_per_ev_and_atom": 0.54}, "run_times": ["r²SCAN ground state and Kubo–Greenwood sums in our DFT code (100 atoms): 157 s on 16 vCPUs (AMD EPYC)."]}